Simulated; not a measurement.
{"material": "amorphous SiO₂/largely crystalline HfO₂ with an oxide layer of 75% C and 25% Lu", "family": "dipole layers between amorphous silica and largely crystalline hafnia", "design": {"dopant": "Lu", "codopant": "C", "share": 75}, "added_cations_1e14_per_cm2": {"C": 5.44, "Lu": 1.81}, "method": "Learned potentials made this structure. NEP89 quenched the two films, and PET-MAD relaxed them, and then, with every mass set to 25 u, melted the middle of the stack at 5000 K, held it at 3200 K for 4.5 ps, cooled it to 1400 K in 9 ps and then to 100 K, and relaxed it. r²SCAN at 500 eV (PAW, Γ point, dipole correction) then relaxed it for up to 12 steps, towards 0.12 eV/Å. Atoms tagged 0 stayed where the potentials put them, and those tagged 2 moved as one body. The undoped stacks' and crystalline oxides' values were calculated beforehand in the DFT code, with the same PAW files. A threshold shift is the vacuum step of a blank, which is the same stack with a layer of HfO₂, less this stack's. In trials with C alone, no chain of bonds joined the silica to the hafnia in 12 of 16 cells. The shift of such a cell is that of two separate faces with the oxide between them, and not of a bonded gate stack. About half of the carbon was free CO₂.", "check_against_measurements": "This method missed its check: for six elements, differences between mean shifts were 0.32 V off, where 0.25 was allowed and predicting no change gives 0.44. That supports a large change's direction, and not its size. The other quantities are unchecked. No measured shift was compared for C. No measured shift was compared for Lu.", "limits": "There is no silicon channel, gate metal or fixed charge, and the layer was put at the interface by hand. The potentials have no explicit long-range electrostatics. PET-MAD's energies favour large dipoles more than r²SCAN's do, so it probably exaggerates differences between layers. The slab's free faces can set its gap. The melt's height is fixed by an assumed volume for each oxide, which the added thickness mostly repeats.", "note": "This is one small glass. Its step scatters from glass to glass by 0.6 to 1.2 V, depending on the layer, so only the mean of many is a prediction. A state's shares are as the DFT code divides it among the atoms, and another division would give other shares.", "zero_of_the_shifts": "The blank only adds HfO₂ to HfO₂, which should shift nothing, yet its vacuum step lies 0.26 ± 0.05 V from that of the stack with no layer, for an unknown cause. So the zero of these shifts is unsure by about that much, and those from the blank were mostly more negative than the measured ones.", "threshold_shift_of_all_cells_V": {"mean": -0.466, "standard_error": 0.112, "cells": 119, "mean_from_the_stack_with_no_layer": -0.196}, "r2SCAN": {"vacuum_step_hafnia_less_silica_eV": 0.65, "slab_gap_eV": 3.243, "highest_filled_state_shares": {"O": 0.92, "Si": 0.0, "Hf": 0.01, "C": 0.02, "Lu": 0.04}, "lowest_empty_state_shares": {"O": 0.56, "Si": 0.15, "Hf": 0.28, "C": 0.02, "Lu": 0.0}, "threshold_shift_V": -2.045, "largest_force_left_eV_per_angstrom": 0.118, "dopants": {"C": {"effective_coordination_number": 2.3, "oxygen_bond_angstrom": 1.201, "share_of_its_oxygens_on_Si": 0.0, "share_of_its_oxygens_on_Hf": 0.29}, "Lu": {"effective_coordination_number": 5.24, "oxygen_bond_angstrom": 2.208, "share_of_its_oxygens_on_Si": 0.17, "share_of_its_oxygens_on_Hf": 0.75}}, "Si_O_Si_bridges": 45, "oxygens_on_one_Si": 6, "O_O_bonds": 0}, "structure_from_the_learned_potentials": {"cell_angstrom": [10.5, 10.5, 30.0], "elements": "O O Si O Si O O O O O Si Si O O O O O O O Si O O Si O O O O O Si O O O O Si O Si O Si O O Si O O O Si O O O Si O Si Si Si Si Si O O O O O O O O O Si Si Si Si O Si O Si O O O Hf O O O O O O O Hf Hf O O O O O Hf Hf O O O O O O Hf Hf O O Hf O Hf O O Hf Hf O Hf Hf O O Hf O Hf O O Hf O O O O O O Hf O Hf O O Hf O O O Hf O Hf Hf O O Hf Hf O O O C C O Lu O C Lu O O C O C O O O O O O O O C", "tags": "11101100100001111100010011001010101110101001101101000000001100000111111121221212111222211121221111211111122112211222122221212222112211121122211211111111111111111111111", "positions_angstrom": [[2.363, 3.516, 11.995], [10.237, 4.667, 9.501], [2.298, 0.352, 9.465], [2.556, 7.418, 8.67], [8.93, 2.508, 12.045], [8.921, 6.022, 19.541], [2.048, 0.667, 7.843], [3.734, 3.728, 5.909], [1.402, 9.563, 9.833], [0.396, 8.59, 7.625], [4.088, 7.032, 8.32], [5.14, 9.681, 6.791], [4.251, 5.845, 7.232], [2.312, 1.237, 12.927], [3.792, 10.389, 10.05], [7.754, 0.247, 16.67], [0.197, 7.31, 9.841], [5.75, 5.387, 14.706], [7.866, 5.01, 7.52], [4.957, 4.532, 6.594], [5.914, 10.472, 7.992], [8.242, 10.468, 9.282], [1.022, 4.642, 8.483], [4.654, 8.32, 7.53], [6.56, 1.651, 10.502], [6.185, 9.031, 10.095], [7.579, 8.41, 7.821], [7.849, 2.363, 8.26], [3.004, 2.4, 16.447], [9.134, 9.117, 5.749], [3.298, 3.694, 15.385], [1.551, 3.405, 7.571], [7.101, 4.345, 9.876], [1.189, 8.236, 8.974], [5.494, 10.494, 12.155], [10.207, 5.96, 10.529], [4.444, 8.152, 11.648], [7.139, 3.821, 8.34], [3.563, 5.734, 11.742], [9.204, 5.132, 5.377], [2.254, 4.964, 11.219], [6.347, 9.361, 5.715], [3.873, 10.435, 6.118], [2.246, 4.854, 9.588], [4.912, 9.566, 10.959], [7.524, 7.031, 5.634], [6.199, 5.922, 11.784], [8.189, 3.964, 12.216], [2.306, 0.413, 6.259], [1.66, 1.58, 10.345], [7.704, 5.474, 5.972], [7.001, 9.549, 8.815], [0.225, 5.644, 5.765], [2.143, 3.384, 6.029], [7.676, 8.526, 6.196], [5.615, 3.677, 7.811], [6.231, 4.824, 5.565], [2.024, 1.841, 5.526], [4.911, 6.571, 9.613], [10.494, 2.441, 12.507], [0.423, 7.21, 5.309], [0.58, 5.734, 7.359], [1.295, 9.807, 5.594], [1.266, 4.502, 5.2], [0.193, 8.676, 6.034], [4.822, 6.619, 11.222], [7.508, 5.097, 11.232], [7.935, 1.509, 9.618], [8.706, 6.177, 11.052], [6.33, 1.393, 12.109], [5.399, 2.455, 12.884], [1.477, 2.1, 11.875], [9.202, 6.892, 22.965], [0.094, 5.65, 17.529], [7.452, 9.644, 24.738], [5.704, 8.356, 24.359], [2.448, 7.695, 20.117], [2.206, 4.372, 22.775], [0.492, 0.311, 21.19], [3.956, 1.962, 24.797], [5.449, 5.09, 19.03], [0.622, 5.6, 21.102], [1.457, 2.248, 16.8], [9.208, 3.113, 24.363], [0.453, 0.528, 23.264], [5.71, 4.364, 22.778], [0.458, 1.962, 24.792], [2.333, 0.44, 19.07], [5.844, 0.196, 18.886], [8.837, 7.95, 17.229], [9.202, 8.356, 24.357], [4.195, 1.374, 19.413], [3.949, 9.646, 24.733], [7.453, 7.204, 24.785], [2.176, 5.372, 18.999], [6.028, 2.392, 19.949], [3.719, 2.949, 20.633], [3.923, 2.622, 17.756], [7.454, 5.773, 23.259], [3.669, 2.372, 13.827], [7.466, 0.462, 21.166], [7.297, 5.578, 21.065], [2.034, 9.605, 20.615], [8.051, 4.042, 19.686], [9.142, 9.806, 20.669], [3.951, 7.206, 24.785], [3.954, 4.401, 24.73], [0.463, 1.433, 18.373], [6.013, 9.469, 20.592], [0.449, 9.647, 24.729], [3.952, 5.775, 23.259], [2.019, 4.15, 20.62], [3.921, 5.486, 21.098], [7.458, 1.96, 24.8], [3.954, 0.528, 23.271], [0.455, 4.403, 24.726], [8.949, 4.553, 17.789], [5.708, 9.614, 22.78], [2.204, 6.894, 22.961], [5.708, 3.11, 24.365], [2.206, 1.642, 22.976], [0.657, 9.935, 17.013], [5.703, 6.888, 22.968], [0.923, 2.821, 19.706], [2.201, 9.618, 22.775], [9.206, 4.367, 22.775], [2.207, 3.114, 24.361], [5.707, 1.639, 22.983], [7.419, 1.624, 18.666], [3.991, 0.062, 21.047], [9.204, 1.642, 22.979], [7.455, 0.525, 23.272], [0.136, 8.519, 20.202], [1.289, 8.21, 15.669], [1.438, 7.978, 17.823], [2.203, 8.358, 24.354], [5.049, 8.083, 19.638], [0.616, 6.749, 19.451], [0.453, 5.777, 23.253], [7.458, 4.4, 24.733], [9.198, 9.617, 22.778], [5.464, 4.102, 20.728], [3.967, 6.56, 19.21], [0.454, 7.207, 24.781], [7.696, 8.504, 20.357], [3.628, 1.266, 15.424], [7.014, 0.22, 15.769], [6.746, 5.969, 14.511], [0.887, 5.092, 14.625], [1.928, 6.242, 16.535], [6.581, 8.035, 16.712], [8.115, 5.243, 20.155], [5.487, 4.469, 17.01], [7.468, 5.257, 16.826], [3.907, 6.194, 17.179], [7.704, 7.963, 16.99], [9.446, 3.879, 14.97], [1.086, 8.789, 16.798], [6.298, 0.161, 14.876], [9.133, 2.108, 10.495], [7.873, 1.449, 12.723], [6.648, 2.704, 17.298], [7.697, 6.552, 14.227], [9.203, 0.477, 19.026], [9.328, 2.61, 17.767], [0.827, 5.607, 11.68], [10.411, 4.474, 14.786]]}, "structure_after_r2SCAN": {"cell_angstrom": [10.5, 10.5, 30.0], "elements": "O O Si O Si O O O O O Si Si O O O O O O O Si O O Si O O O O O Si O O O O Si O Si O Si O O Si O O O Si O O O Si O Si Si Si Si Si O O O O O O O O O Si Si Si Si O Si O Si O O O Hf O O O O O O O Hf Hf O O O O O Hf Hf O O O O O O Hf Hf O O Hf O Hf O O Hf Hf O Hf Hf O O Hf O Hf O O Hf O O O O O O Hf O Hf O O Hf O O O Hf O Hf Hf O O Hf Hf O O O C C O Lu O C Lu O O C O C O O O O O O O O C", "tags": "11101100100001111100010011001010101110101001101101000000001100000111111121221212111222211121221111211111122112211222122221212222112211121122211211111111111111111111111", "positions_angstrom": [[2.382, 3.514, 11.93], [10.231, 4.664, 9.484], [2.319, 0.342, 9.475], [2.556, 7.418, 8.67], [8.974, 2.492, 12.031], [9.566, 5.184, 19.717], [2.048, 0.667, 7.843], [3.734, 3.728, 5.909], [1.416, 9.559, 9.826], [0.396, 8.59, 7.625], [4.088, 7.032, 8.32], [5.14, 9.681, 6.791], [4.251, 5.845, 7.232], [2.339, 1.233, 12.972], [3.813, 10.37, 10.051], [8.441, -0.46, 16.743], [0.194, 7.305, 9.825], [6.3, 4.6, 14.913], [7.866, 5.01, 7.52], [4.957, 4.532, 6.594], [5.914, 10.472, 7.992], [8.252, 10.468, 9.252], [1.022, 4.642, 8.483], [4.654, 8.32, 7.53], [6.586, 1.628, 10.499], [6.206, 9.041, 10.101], [7.579, 8.41, 7.821], [7.849, 2.363, 8.26], [3.491, 1.738, 16.615], [9.134, 9.117, 5.749], [3.449, 3.183, 15.662], [1.551, 3.405, 7.571], [7.102, 4.341, 9.872], [1.189, 8.236, 8.974], [5.514, 10.492, 12.17], [10.205, 5.956, 10.524], [4.472, 8.147, 11.65], [7.139, 3.821, 8.34], [3.553, 5.754, 11.712], [9.204, 5.132, 5.377], [2.254, 4.964, 11.209], [6.347, 9.361, 5.715], [3.873, 10.435, 6.118], [2.246, 4.87, 9.567], [4.93, 9.558, 10.976], [7.524, 7.031, 5.634], [6.201, 5.899, 11.789], [8.211, 3.938, 12.196], [2.306, 0.413, 6.259], [1.705, 1.554, 10.371], [7.704, 5.474, 5.972], [7.001, 9.549, 8.815], [0.225, 5.644, 5.765], [2.143, 3.384, 6.029], [7.676, 8.526, 6.196], [5.615, 3.677, 7.811], [6.231, 4.824, 5.565], [2.024, 1.841, 5.526], [4.924, 6.585, 9.608], [10.534, 2.429, 12.485], [0.423, 7.21, 5.309], [0.58, 5.734, 7.359], [1.295, 9.807, 5.594], [1.266, 4.502, 5.2], [0.193, 8.676, 6.034], [4.832, 6.613, 11.228], [7.514, 5.084, 11.237], [7.958, 1.505, 9.615], [8.7, 6.17, 11.032], [6.38, 1.376, 12.112], [5.454, 2.435, 12.89], [1.536, 2.105, 11.899], [9.833, 6.165, 23.137], [0.706, 4.832, 17.656], [8.083, 8.918, 24.911], [6.336, 7.629, 24.531], [3.061, 6.948, 20.316], [2.837, 3.645, 22.948], [1.118, -0.437, 21.334], [4.587, 1.235, 24.97], [6.135, 4.406, 19.266], [1.262, 4.914, 21.257], [2.02, 1.38, 17.042], [9.839, 2.387, 24.536], [1.084, -0.199, 23.437], [6.341, 3.637, 22.951], [1.089, 1.235, 24.964], [2.954, -0.298, 19.236], [6.496, -0.501, 19.069], [9.36, 7.253, 17.724], [9.834, 7.63, 24.53], [4.818, 0.65, 19.554], [4.58, 8.92, 24.905], [8.084, 6.478, 24.958], [2.825, 4.614, 19.128], [6.603, 1.669, 20.171], [4.301, 2.237, 20.731], [4.554, 1.892, 17.81], [8.085, 5.046, 23.431], [3.818, 2.096, 13.957], [8.11, -0.251, 21.302], [7.962, 4.702, 21.243], [2.676, 8.865, 20.786], [8.772, 3.174, 19.865], [9.764, 9.009, 20.854], [4.582, 6.48, 24.957], [4.585, 3.675, 24.903], [1.061, 0.694, 18.691], [6.627, 8.757, 20.774], [1.08, 8.921, 24.902], [4.583, 5.048, 23.431], [2.638, 3.459, 20.803], [4.53, 4.773, 21.268], [8.089, 1.233, 24.972], [4.585, -0.199, 23.443], [1.086, 3.676, 24.899], [9.576, 3.774, 17.936], [6.339, 8.888, 22.953], [2.836, 6.168, 23.133], [6.339, 2.384, 24.538], [2.838, 0.916, 23.149], [1.387, 8.936, 16.976], [6.334, 6.162, 23.141], [1.499, 2.122, 19.945], [2.832, 8.891, 22.947], [9.837, 3.64, 22.948], [2.838, 2.387, 24.533], [6.338, 0.912, 23.156], [8.09, 0.93, 18.977], [4.623, -0.638, 21.201], [9.836, 0.916, 23.152], [8.086, -0.201, 23.444], [0.768, 7.812, 20.248], [2.077, 7.131, 15.768], [2.208, 7.07, 17.946], [2.834, 7.632, 24.527], [5.637, 7.428, 19.76], [1.247, 6.021, 19.568], [1.084, 5.05, 23.426], [8.089, 3.674, 24.906], [9.829, 8.891, 22.951], [6.052, 3.377, 20.934], [4.605, 5.857, 19.383], [1.085, 6.48, 24.953], [8.281, 7.735, 20.634], [4.088, 0.831, 15.349], [7.665, -0.267, 15.897], [7.236, 5.276, 14.708], [1.216, 4.575, 14.6], [2.652, 5.219, 16.743], [7.214, 7.397, 16.858], [8.791, 4.378, 20.341], [6.193, 3.75, 17.279], [8.107, 4.571, 17.001], [4.646, 5.399, 17.372], [8.282, 7.3, 17.301], [9.854, 3.311, 15.178], [1.848, 7.804, 16.854], [6.914, -0.109, 15.033], [9.164, 2.108, 10.471], [7.927, 1.415, 12.688], [7.342, 1.973, 17.558], [8.112, 5.955, 14.39], [9.813, -0.306, 19.213], [9.984, 1.835, 17.964], [0.822, 5.596, 11.66], [10.779, 3.945, 14.886]]}, "run_times": ["melt and quench of 2 cells with the learned potential PET-MAD, 64 runs (167 atoms): 2,391 to 5,762 s each on 4 vCPUs (AMD EPYC, Intel Xeon).", "r²SCAN relaxation, 122 runs (167 atoms): 195 to 1,183 s each on 16 vCPUs (AMD EPYC, Intel Xeon).", "HSE06 single point, 4 runs (167 atoms): 502 to 599 s each on 16 vCPUs (AMD EPYC).", "r²SCAN relaxation (167 atoms): 534 s on 16 vCPUs (AMD EPYC)."]}